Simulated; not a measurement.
{"formula": "Ca2ScTaN4", "space_group": "P2/m", "property": "surface energy and band edges", "of": {"face": "(3 1 -1)", "termination": "Ca2ScTaN4, with Ca2ScTaN4 at 1.61 Å beneath it as cut"}, "method": {"name": "r²SCAN on a slab, with HSE06 for the band edges that are marked so", "program": "dft", "known_error": "In our tests on ten faces, ionisation energies were on average 0.4 eV off in HSE06 and 0.8 in r²SCAN, and up to 1.1 and 1.7 too low (MgO), and seven faces' affinities 0.3 and 0.4 eV off on average, and up to 0.9 and 1.2; the surface energy is untested."}, "notes": ["The slab is bare and stoichiometric. A learned potential (PET-OMat) chose its cut and starting positions, from which r²SCAN relaxed it, with its middle held. A reconstruction may have been missed.", "The values leave out spin–orbit coupling."], "caution": "Some of these results are doubtful; see the notes after them.", "values": {"surface_energy_J_per_m2": 1.95, "ionisation_energy_eV": 2.98, "electron_affinity_eV": 2.72, "ionisation_energy_hse06_eV": 3.31, "electron_affinity_hse06_eV": 2.48, "gap_at_face_eV": 0.27, "tensile_surface_stress_averaged_over_directions_N_per_m": 0.0, "outer_atoms_move_out_from_slab_middle_A": {"N": {"least": -0.15, "greatest": 0.04}, "Sc": -0.14, "Ta": -0.35, "Ca": 0.24}}, "structure": {"cell": {"a": 5.597, "b": 3.223, "c": 5.823, "beta": 108.54}, "sites": [["Ca", "1a", 0, 0, 0], ["Ca", "1e", 0.5, 0.5, 0], ["Sc", "1f", 0, 0.5, 0.5], ["Ta", "1g", 0.5, 0, 0.5], ["N", "2m", 0.2542, 0, 0.7099], ["N", "2n", 0.2752, 0.5, 0.2894]], "relaxed_in": "r²SCAN", "starting_structure": "a calculated one from the Alexandria database", "slab": {"atoms": 88, "thickness_A": 17.8, "surface_cell": {"a": 6.66, "b": 9.28, "gamma": 92.6}}}, "ground_state": {"method": "r²SCAN", "program": "dft", "energy_above_hull_meV_per_atom": 24, "magnetic_order": "none"}, "notes_on_the_results": {"notes": ["The surface stress isn't converged with thickness: a thinner slab gives 1.1 N/m.", "The cut breaks 13.0 Ca–N (2.40 to 2.53 Å), 6.5 Sc–N (2.24 to 2.25 Å) and 6.5 Ta–N (2.11 to 2.17 Å) bonds per nm², for the two new faces together.", "The remaining notes are on the crystal's structure and ground state.", "In r²SCAN, a gap as narrow as this crystal's is often half the real one, or less."]}, "run_times": {"this_property": ["The learned potential PET-OMat, first guess at the structure, which DFT may not use (8 atoms): 5 s on 4 vCPUs (AMD EPYC).", "The learned potential PET-OMat, screening and relaxations of candidate slabs, 3 runs (at most 128 atoms): from 31 s (1 face) to 2.7 min (13 faces) on 16 vCPUs, summing to 4.0 min.", "r²SCAN relaxation in a fixed cell, 4 runs (cell with vacuum): from 37 s (40 atoms, 16 k-points, 6 steps) to 2.4 min (88 atoms, 12 k-points, 8 steps) on 16 vCPUs (Intel Xeon), summing to 4.5 min.", "r²SCAN single point, 9 runs: from 15 s (40 atoms, 9 k-points, cell with vacuum) to 3.0 min (40 atoms, 153 k-points, cell with vacuum) on 16 vCPUs (Intel Xeon), summing to 11 min.", "r²SCAN single point, 3 runs (8 atoms): from 13 s (360 k-points) to 27 s (420 k-points) on 4 vCPUs (Intel Xeon), summing to 56 s.", "r²SCAN single point with band energies, 2 runs (cell with vacuum): 79 s (64 atoms, 25 k-points, bands at 20 k-points) and 2.5 min (88 atoms, 20 k-points, bands at 17 k-points) on 16 vCPUs (Intel Xeon).", "r²SCAN single point with band energies, 2 runs (8 atoms, bands at 1 k-point): 5 s (150 k-points) and 12 s (250 k-points) on 4 vCPUs (Intel Xeon).", "HSE06 single point with band energies, 2 runs (8 atoms, 150 k-points): 18 s (bands at 3 k-points) and 23 s (bands at 5 k-points) on 16 vCPUs (AMD EPYC).", "HSE06 single point (8 atoms, 150 k-points): 39 s on 16 vCPUs (AMD EPYC).", "HSE06 single point, 2 runs (cell with vacuum): 72 s (40 atoms, 9 k-points) and 3.6 min (56 atoms, 6 k-points) on 16 vCPUs (Intel Xeon).", "Together these used 7.9 vCPU-hours.", "These runs were for 3 cuts of its faces together."]}}